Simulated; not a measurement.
{"formula": "MgPtAu2O4", "space_group": "P2/m", "property": "infrared spectrum", "method": {"name": "r²SCAN, from the harmonic vibrations at Γ and the Born charges", "program": "dft", "known_error": "In our tests of r²SCAN on 200 measured infrared and Raman lines of 41 crystals, half of the frequencies were within 1.6% and nine in ten within 7%, soft ones worst, but no intensity was compared with a measurement."}, "notes": ["By symmetry, the optical modes are 4Ag + 2Bg, seen in Raman spectra alone; and 5Au + 10Bu, seen in infrared spectra alone.", "Only a few kinds of bond are examined in naming a mode's motion, so it may also stretch others.", "The lines are at their harmonic, transverse frequencies. Stability away from Γ wasn't calculated. Intensities are areas, averaged over directions and for a mole of the formula as it's written. A relative one has the largest as 100, and is null where symmetry forbids the line. Brackets give the direction of the field that is absorbed. Only the main shares of the kinetic energy are given.", "The values leave out spin–orbit coupling."], "caution": "Some of these results are doubtful; see the notes after them.", "values": {"infrared_active_lines": 15, "strongest_line_cm-1": null}, "structure": {"cell": {"a": 5.358, "b": 3.121, "c": 6.373, "beta": 106.46}, "sites": [["Mg", "1a", 0, 0, 0], ["Pt", "1e", 0.5, 0.5, 0], ["Au", "1f", 0, 0.5, 0.5], ["Au", "1g", 0.5, 0, 0.5], ["O", "2m", 0.3981, 0, 0.1625], ["O", "2n", 0.115, 0.5, 0.8354]], "relaxed_in": "r²SCAN", "starting_structure": "a calculated one, made by putting other elements into a structure from the Materials Project or the Crystallography Open Database and relaxing it with the learned potential PET-OMat"}, "ground_state": {"method": "r²SCAN", "program": "dft", "energy_above_hull_meV_per_atom": 0, "magnetic_order": "none"}, "notes_on_the_results": {"notes": ["In r²SCAN the gap is only 0.10 eV, under the 0.3 eV that we ask of an infrared spectrum. So the spectrum's numbers are only as calculated, and none but the number of lines counts as a value.", "The Born charges, as means over directions and each element's atoms, are 2.15 for Mg, 2.89 for Pt, 0.94 for Au and −1.73 for O. A line's dipole needn't follow from the mean Born charges, since their principal values run from 1.47 to 2.96 for Mg, from 0.84 to 4.94 for Pt, from −0.25 to 2.04 for Au and from −2.86 to −0.73 for O.", "The remaining notes are on the crystal's structure and ground state.", "In r²SCAN, a gap as narrow as this crystal's is often half the real one, or less."]}, "run_times": {"this_property": ["r²SCAN DFPT Γ-point phonons, permittivity and Born charges with their ground state (8 atoms, 360 k-points, 1,782-point k-mesh for the density and further k-points of its own for the field's response): 6.3 min on 16 vCPUs (Intel Xeon)."]}}